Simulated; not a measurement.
{"material": "amorphous Si₀.₅Y₀.₅O₁.₀₇N₀.₄₆ on GaN", "family": "amorphous insulators on GaN and silicon carbide", "design": {"channel": "GaN", "host": "Si", "guest": "Y", "share": 0.5, "nitrogen": 0.3}, "what": "one cell of amorphous Si₀.₅Y₀.₅O₁.₀₇N₀.₄₆", "formula": "Y22N20O47Si22", "method": "Quenched from the melt with the learned potential PET-MAD, which also gave the vibrations, and relaxed with its cell in r²SCAN (our DFT code). The gap with vibrations is from one snapshot, so its difference from the gap at rest is noisy. A gap is at Γ. It passes over one filled level for every 20 anions, and up to as many empty ones that are spread over fewer than ten atoms. The optical permittivity is from r²SCAN in VASP.", "check_against_measurements": {"summary": "Barriers for holes were compared with 18 photoemission values from three groups, mostly of simple oxides on GaN. A change of insulator within one group's values was 0.63 eV off, against 1.03 eV for predicting no change, but among the metal oxides alone it was hardly better than predicting no change. Barriers for electrons failed the same check (1.6 eV off, no better than no change), and oxynitrides, the interface's own dipole and the other properties are unchecked.", "properties": {"barrier for holes": {"bar": "missed, with an error in a change of 0.63 eV, where 0.5 was allowed and predicting no change gives 1.03", "least_change_taken_as_resolved": "0.65 eV"}}, "failed": {"barrier for electrons": "an error in a change of 1.63 eV, against a bar of 0.50 and 1.60 for predicting no change"}}, "known_limit": "Against 12 measured cases on GaN and SiC, ten of this method's conduction edges were within about 0.8 eV, as often high as low. MgO's was about 3 eV too low, and that of an oxide of Al and Ti 1.5 eV too high. So a change in the barrier for electrons between insulators was no better than predicting none.", "caveats": ["By our own rule, a cell is partly crystallised if its cations' strongest Bragg peak is over half a perfect crystal's. Glassy ones have 0.15 to 0.4 of it, and some lie between.", "The hybrid's gaps of these glasses can miss those of real films by about 2 eV either way. Silica's is 9.9 eV against a measured 8.9 (Afanas'ev and Stesmans, 2000), and MgO's barriers on GaN are 2.3 eV for holes and 0.1 for electrons, against a measured 1.2 and 2.8 (Supardan and colleagues, 2019)."], "quench_ps": 13.8, "partly_crystallised": false, "density_g_cm3": 4.005, "optical_permittivity_zz": 3.578, "gap_ev": {"r2scan": 3.779, "hse06": 4.708, "dielectric_dependent_pbe0": 5.705, "dielectric_dependent_pbe0_with_vibrations": 5.367}, "cations": {"Si": {"anions_around": 4.0, "median_bond_angstrom": 1.681}, "Y": {"anions_around": 6.727, "median_bond_angstrom": 2.368}}, "largest_force_left_ev_angstrom": 0.038, "structure_from_learned_potential": {"lattice_angstrom": [[11.45, 0.0, 0.0], [0.0, 11.45, 0.0], [0.0, 0.0, 11.45]], "sites_fractional": [["Si", 0.2439, 0.2593, 0.7416], ["O", 0.5204, 0.2654, 0.4831], ["Y", 0.2797, 0.4811, 0.0092], ["O", 0.8723, 0.9017, 0.8189], ["Y", 0.7881, 0.0857, 0.6127], ["Si", 0.6198, 0.8827, 0.6415], ["Si", 0.3831, 0.4385, 0.2962], ["N", 0.9337, 0.3569, 0.0758], ["O", 0.3259, 0.1392, 0.4613], ["N", 0.1446, 0.91, 0.4917], ["O", 0.6508, 0.5926, 0.4742], ["Y", 0.2047, 0.1808, 0.3243], ["Y", 0.5327, 0.4464, 0.5709], ["O", 0.9235, 0.5988, 0.51], ["O", 0.474, 0.7789, 0.1071], ["N", 0.0712, 0.4765, 0.6639], ["N", 0.6509, 0.9764, 0.7453], ["Y", 0.9371, 0.2695, 0.8551], ["O", 0.7259, 0.472, 0.622], ["Si", 0.5626, 0.6039, 0.3657], ["O", 0.5641, 0.1597, 0.9019], ["N", 0.2085, 0.6078, 0.8431], ["Si", 0.1733, 0.7679, 0.4618], ["Si", 0.5052, 0.6039, 0.8449], ["N", 0.5676, 0.1457, 0.1337], ["O", 0.4583, 0.0799, 0.6213], ["O", 0.4485, 0.4936, 0.9178], ["O", 0.323, 0.5302, 0.1976], ["O", 0.3716, 0.9449, 0.9831], ["O", 0.2319, 0.38, 0.8264], ["Y", 0.8315, 0.5174, 0.3491], ["Y", 0.7742, 0.659, 0.6193], ["O", 0.3056, 0.1565, 0.8279], ["O", 0.8458, 0.2786, 0.643], ["O", 0.1015, 0.1675, 0.1641], ["Si", 0.0155, 0.6092, 0.623], ["Si", 0.7675, 0.9016, 0.0655], ["O", 0.0014, 0.4015, 0.3927], ["Y", 0.1246, 0.4978, 0.2892], ["N", 0.4846, 0.3492, 0.2235], ["N", 0.7127, 0.0036, 0.9774], ["N", 0.834, 0.5731, 0.0069], ["Y", 0.0581, 0.8705, 0.7054], ["Si", 0.7347, 0.4905, 0.9378], ["O", 0.5379, 0.737, 0.3225], ["O", 0.6459, 0.5852, 0.8685], ["Si", 0.128, 0.4876, 0.8012], ["Si", 0.3952, 0.7997, 0.9897], ["Y", 0.4275, 0.9848, 0.7848], ["Y", 0.3779, 0.9479, 0.4743], ["O", 0.1128, 0.2272, 0.7017], ["Si", 0.0629, 0.2806, 0.0865], ["N", 0.1436, 0.6956, 0.3362], ["O", 0.1524, 0.3862, 0.121], ["Y", 0.6616, 0.7, 0.1491], ["Si", 0.4148, 0.1991, 0.5564], ["Si", 0.0241, 0.9914, 0.4612], ["O", 0.2718, 0.7351, 0.0315], ["Si", 0.6508, 0.1339, 0.0102], ["O", 0.1303, 0.6982, 0.5872], ["N", 0.4482, 0.7406, 0.8661], ["O", 0.4795, 0.5779, 0.7053], ["O", 0.0926, 0.2188, 0.9592], ["N", 0.7217, 0.8389, 0.5547], ["N", 0.0607, 0.6415, 0.0434], ["O", 0.9536, 0.9977, 0.5891], ["N", 0.6706, 0.4051, 0.0479], ["N", 0.3586, 0.2979, 0.6529], ["O", 0.0555, 0.1316, 0.4366], ["N", 0.7899, 0.3947, 0.8408], ["O", 0.3176, 0.7556, 0.4834], ["O", 0.9564, 0.5472, 0.2064], ["O", 0.7595, 0.0899, 0.4303], ["Y", 0.6255, 0.1814, 0.343], ["N", 0.7392, 0.3284, 0.2478], ["Y", 0.0168, 0.3098, 0.5524], ["Y", 0.906, 0.7384, 0.9173], ["Y", 0.7458, 0.8994, 0.3726], ["O", 0.6102, 0.3108, 0.705], ["O", 0.0342, 0.4553, 0.9055], ["Y", 0.3284, 0.7167, 0.688], ["Y", 0.4849, 0.9636, 0.1927], ["O", 0.7298, 0.7838, 0.9949], ["O", 0.3343, 0.9061, 0.2881], ["O", 0.4846, 0.8493, 0.6316], ["O", 0.8291, 0.1179, 0.8042], ["O", 0.9448, 0.922, 0.3619], ["O", 0.8066, 0.7174, 0.2885], ["O", 0.374, 0.2791, 0.0206], ["Si", 0.6226, 0.4104, 0.191], ["Si", 0.7914, 0.3211, 0.1071], ["O", 0.7777, 0.2015, 0.0314], ["N", 0.9425, 0.6926, 0.7209], ["Y", 0.3412, 0.7195, 0.2752], ["N", 0.6347, 0.5401, 0.2528], ["Si", 0.7678, 0.9937, 0.8396], ["O", 0.3466, 0.1383, 0.1857], ["Si", 0.9648, 0.5199, 0.0525], ["Si", 0.1553, 0.7035, 0.947], ["Y", 0.247, 0.1139, 0.0111], ["Si", 0.4463, 0.2318, 0.1364], ["N", 0.4403, 0.5257, 0.4004], ["O", 0.2679, 0.89, 0.7255], ["O", 0.6854, 0.9032, 0.1838], ["O", 0.9046, 0.8797, 0.0916], ["Si", 0.7434, 0.363, 0.7081], ["O", 0.5446, 0.0035, 0.3665], ["O", 0.0952, 0.8202, 0.8939], ["Y", 0.4722, 0.3067, 0.8397], ["Y", 0.9816, 0.7611, 0.2282], ["O", 0.2703, 0.3623, 0.34]]}, "structure_after_r2scan": {"lattice_angstrom": [[11.215, 0.0, 0.106], [0.0, 11.56, -0.184], [0.106, -0.184, 11.537]], "sites_fractional": [["Si", 0.2421, 0.2587, 0.7438], ["O", 0.5239, 0.2622, 0.4833], ["Y", 0.2746, 0.4859, 0.0112], ["O", 0.877, 0.8993, 0.8205], ["Y", 0.7788, 0.095, 0.6141], ["Si", 0.6218, 0.8798, 0.6398], ["Si", 0.3808, 0.4404, 0.2991], ["N", 0.9335, 0.3616, 0.0724], ["O", 0.3249, 0.1388, 0.4591], ["N", 0.1408, 0.907, 0.4997], ["O", 0.6564, 0.585, 0.4691], ["Y", 0.2016, 0.1833, 0.3251], ["Y", 0.5316, 0.4435, 0.5692], ["O", 0.9272, 0.594, 0.5102], ["O", 0.4757, 0.7809, 0.1071], ["N", 0.0749, 0.4765, 0.6646], ["N", 0.6527, 0.974, 0.7443], ["Y", 0.9398, 0.2676, 0.8535], ["O", 0.7262, 0.4713, 0.6227], ["Si", 0.5615, 0.6037, 0.3672], ["O", 0.5681, 0.1609, 0.9003], ["N", 0.2114, 0.6081, 0.8423], ["Si", 0.1723, 0.767, 0.4646], ["Si", 0.5043, 0.6023, 0.8445], ["N", 0.5691, 0.1461, 0.1319], ["O", 0.4595, 0.0786, 0.6169], ["O", 0.4455, 0.4941, 0.916], ["O", 0.3235, 0.5301, 0.2017], ["O", 0.3763, 0.9451, 0.9832], ["O", 0.2328, 0.3804, 0.8279], ["Y", 0.8287, 0.516, 0.3481], ["Y", 0.7725, 0.657, 0.6175], ["O", 0.3046, 0.1581, 0.8273], ["O", 0.8477, 0.2797, 0.6432], ["O", 0.0973, 0.1746, 0.1653], ["Si", 0.0177, 0.6061, 0.6237], ["Si", 0.7674, 0.9024, 0.0631], ["O", 0.9983, 0.3958, 0.3919], ["Y", 0.1222, 0.499, 0.2943], ["N", 0.4818, 0.3484, 0.2257], ["N", 0.7157, 0.003, 0.9758], ["N", 0.8315, 0.5748, 0.0122], ["Y", 0.0527, 0.8705, 0.7062], ["Si", 0.7341, 0.49, 0.9402], ["O", 0.5379, 0.736, 0.3285], ["O", 0.6463, 0.5829, 0.8719], ["Si", 0.1305, 0.489, 0.801], ["Si", 0.3989, 0.8013, 0.9894], ["Y", 0.4266, 0.988, 0.7827], ["Y", 0.3769, 0.948, 0.4721], ["O", 0.1068, 0.2296, 0.707], ["Si", 0.0622, 0.2839, 0.0874], ["N", 0.1424, 0.6963, 0.3378], ["O", 0.1527, 0.3888, 0.1229], ["Y", 0.6664, 0.6998, 0.1488], ["Si", 0.4155, 0.1962, 0.5552], ["Si", 0.0216, 0.9897, 0.466], ["O", 0.2719, 0.7398, 0.0318], ["Si", 0.6532, 0.1333, 0.0077], ["O", 0.1341, 0.6945, 0.5877], ["N", 0.4509, 0.7392, 0.8657], ["O", 0.4815, 0.5763, 0.7048], ["O", 0.0939, 0.2193, 0.9607], ["N", 0.7208, 0.8305, 0.5488], ["N", 0.0639, 0.6408, 0.0446], ["O", 0.9444, 0.9984, 0.5906], ["N", 0.6687, 0.4032, 0.0471], ["N", 0.3569, 0.2946, 0.6527], ["O", 0.0565, 0.1274, 0.4411], ["N", 0.7922, 0.3958, 0.8404], ["O", 0.3197, 0.7589, 0.4805], ["O", 0.958, 0.547, 0.2064], ["O", 0.7599, 0.0905, 0.4316], ["Y", 0.6306, 0.1801, 0.3402], ["N", 0.7388, 0.3316, 0.2448], ["Y", 0.0196, 0.3106, 0.5516], ["Y", 0.9045, 0.735, 0.9159], ["Y", 0.7425, 0.8997, 0.3718], ["O", 0.6112, 0.3094, 0.704], ["O", 0.036, 0.4585, 0.9074], ["Y", 0.3304, 0.719, 0.6871], ["Y", 0.4834, 0.9669, 0.1892], ["O", 0.7266, 0.7849, 0.9927], ["O", 0.3306, 0.9085, 0.2874], ["O", 0.4829, 0.8502, 0.6329], ["O", 0.8323, 0.1151, 0.8018], ["O", 0.9464, 0.9217, 0.3621], ["O", 0.8065, 0.7197, 0.2866], ["O", 0.3751, 0.2767, 0.0225], ["Si", 0.6201, 0.4111, 0.1906], ["Si", 0.7907, 0.3223, 0.1037], ["O", 0.782, 0.2027, 0.0265], ["N", 0.9398, 0.6899, 0.7207], ["Y", 0.3415, 0.7229, 0.2725], ["N", 0.6309, 0.5426, 0.2485], ["Si", 0.7714, 0.9923, 0.8372], ["O", 0.3443, 0.1388, 0.185], ["Si", 0.9655, 0.5214, 0.0529], ["Si", 0.1565, 0.7045, 0.9467], ["Y", 0.2464, 0.1148, 0.0111], ["Si", 0.4456, 0.2319, 0.1368], ["N", 0.4392, 0.5246, 0.4054], ["O", 0.2662, 0.89, 0.7302], ["O", 0.6854, 0.9061, 0.1829], ["O", 0.9061, 0.8766, 0.0895], ["Si", 0.7445, 0.3662, 0.7084], ["O", 0.5456, 0.0044, 0.3627], ["O", 0.0932, 0.8162, 0.8941], ["Y", 0.4731, 0.3054, 0.8421], ["Y", 0.9844, 0.7623, 0.2263], ["O", 0.266, 0.3645, 0.3433]]}, "run_times": ["r²SCAN and HSE06 on the channel's crystal in our DFT code (4 atoms): 11 s on 16 vCPUs (Intel Xeon).", "melt, quench and vibrations of the glass with PET-MAD, 6 runs (111 atoms): 2,288 to 2,747 s each on 4 vCPUs (AMD EPYC).", "r²SCAN relaxation of the glass in our DFT code, 6 runs (111 atoms): 110 to 552 s each on 16 vCPUs (AMD EPYC, Intel Xeon).", "levels of the glass in our DFT code, once with HSE06 and twice with dielectric-dependent PBE0, 6 runs (111 atoms): 171 to 619 s each on 16 vCPUs (AMD EPYC, Intel Xeon).", "melt and quench of the insulator on the channel with PET-MAD, 10 runs (292 atoms): 843 to 2,122 s each on 16 vCPUs (AMD EPYC, Intel Xeon).", "r²SCAN relaxation of the stack in our DFT code, 10 runs (382 atoms): 373 to 959 s each on 16 vCPUs (AMD EPYC, Intel Xeon)."]}